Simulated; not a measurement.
{"formula": "YZrPt6", "space_group": "P4/mmm", "property": "relaxed structure and formation energy", "method": {"name": "r²SCAN", "program": "our DFT code", "known_error": "On alloys and other crystals with few anions or none in our tests, it missed measured formation enthalpies by 0.05 eV per atom and volumes by 1.5% on average. Its competing phases and elements may have used one too. Put on one zero, their energies agreed within 0.13 meV per atom in nine of ten, but about one magnetic run in fifty ended in another state."}, "notes": ["A learned potential took the relaxation's first steps, and DFT finished it. No distortion of lower symmetry was looked for, except any that an order of spins or orbitals brings, so the crystal may be unstable against one.", "The values with spin–orbit coupling rest on a further run, with no atom moved. All the others leave it out. In our tests on six compounds, our DFT code and VASP differed by 0.01 eV per atom on average in the coupling's effect on the formation energy.", "The hull is built from a list of measured and predicted phases of these elements, in the same method. Most of those were relaxed by a learned potential and then loosely by DFT, which in a few left the potential's cell as it was.", "In our tests the cohesive energies of 22 transition metals missed by 0.4 eV per atom on average, and a compound carries its elements' errors in proportion.", "The states at the Fermi level are averaged over about 0.1 eV.", "A label such as Pt1 counts that element's sites, in the structure's order.", "The formation energy is relative to hcp Y (ferromagnetic in r²SCAN, unlike the real metal; the moments lower that metal by about 40 meV per Y atom), ω-Zr (lower in r²SCAN than its usual form) and fcc Pt.", "Our list of phases has no other structure of this formula, so none was compared."], "structure": {"cell": {"a": 4.057, "c": 8.121}, "sites": [["Y", "1a", 0, 0, 0], ["Zr", "1b", 0, 0, 0.5], ["Pt", "1c", 0.5, 0.5, 0], ["Pt", "1d", 0.5, 0.5, 0.5], ["Pt", "4i", 0, 0.5, 0.2586]], "relaxed_in": "r²SCAN", "before_relaxation": {"source": "a calculated one from the Alexandria database", "space_group": "P4/mmm", "cell": {"a": 4.089, "c": 8.181}, "sites": [["Y", "1a", 0, 0, 0], ["Zr", "1b", 0, 0, 0.5], ["Pt", "1c", 0.5, 0.5, 0], ["Pt", "1d", 0.5, 0.5, 0.5], ["Pt", "4i", 0, 0.5, 0.2583]]}}, "values": {"formation_energy_eV_per_atom": -1.106, "energy_above_hull_meV_per_atom": 0, "cohesive_energy_eV_per_atom": 6.59, "band_gap_eV": 0.0, "states_at_fermi_level_per_eV_per_atom": 0.4, "unenhanced_sommerfeld_coefficient_mJ_per_K2_per_mol_of_atoms": 0.95, "density_g_per_cm3": 16.78, "volume_Å3_per_atom": 16.71, "magnetic_order": "none", "formation_energy_with_spin_orbit_eV_per_atom": -1.069, "band_gap_with_spin_orbit_eV": 0.0, "states_at_fermi_level_with_spin_orbit_per_eV_per_atom": 0.43, "dimensions_of_bonding": 3, "is_polar": false, "nearest_neighbours_Å": {"Pt–Pt": 2.82, "Zr–Pt": 2.82, "Y–Pt": 2.87}, "neighbours": {"Y": "12 Pt (4 at 2.87 and 8 at 2.92 Å) [cuboctahedron]", "Zr": "12 Pt (8 at 2.82 and 4 at 2.87 Å) [cuboctahedron]", "Pt1": "4 Y at 2.87 Å and 8 Pt at 2.92 Å [cuboctahedron]", "Pt2": "8 Pt at 2.82 Å and 4 Zr at 2.87 Å [cuboctahedron]", "Pt3": "2 Zr at 2.82 Å, 8 Pt (2 at 2.82, 4 at 2.87 and 2 at 2.92 Å) and 2 Y at 2.92 Å [cuboctahedron]"}, "lowest_mixture_of_other_formulas": [{"formula": "Y2ZrPt9", "space_group": "P4/mmm", "share_of_atoms": 0.5, "formation_energy_eV_per_atom": -1.088, "structure_is_from": "Alexandria"}, {"formula": "YZr2Pt9", "space_group": "P4/mmm", "share_of_atoms": 0.5, "formation_energy_eV_per_atom": -1.114, "structure_is_from": "Alexandria"}], "energy_above_that_mixture_meV_per_atom": -5}, "notes_on_the_results": {"notes": ["The relaxed crystal is itself among the listed phases, one from Alexandria.", "No lower state came from starting with parallel spins."]}, "run_times": {"relaxation_and_ground_state": ["The learned potential PET-MAD, first guess at the structure, which DFT may not use (8 atoms): 10 s on 4 vCPUs (Intel Xeon).", "Our DFT code, r²SCAN single point, 5 runs (8 atoms): from 10 s (216 k-points, light settings) to 17 s (648 k-points) on 4 vCPUs (AMD EPYC), summing to 61 s.", "Our DFT code, r²SCAN relaxation (8 atoms, 294 k-points, 5 steps): 19 s on 4 vCPUs (AMD EPYC).", "Our DFT code, r²SCAN relaxation (8 atoms, 648 k-points, 4 steps): 11 s on 16 vCPUs (AMD EPYC).", "Our DFT code, r²SCAN single point with band energies (8 atoms, 384 k-points, bands at 160 k-points): 20 s on 4 vCPUs (AMD EPYC).", "Our DFT code, r²SCAN single point with density of states (8 atoms, 128 k-points, 1,024-point k-mesh for the density of states): 14 s on 4 vCPUs (AMD EPYC).", "Our DFT code, r²SCAN+SOC single point with density of states (8 atoms, 128 k-points, 1,024-point k-mesh for the density of states): 17 s on 16 vCPUs (AMD EPYC).", "Together these used 16 vCPU-minutes."]}}